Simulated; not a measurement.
{"formula": "Rb2Cu2PuSe4", "space_group": "C2/m", "property": "Bader charges", "method": {"name": "r²SCAN+rVV10, with Bader's analysis of the density", "program": "our DFT code", "known_error": "In our tests on over 100 crystals, our DFT code's and VASP's mean charges of an element differed by 0.01 e in the median, and by about 0.3 e at most, in perchlorates, where our DFT code's match a calculation with all the electrons."}, "notes": ["Sites are numbered by element in the order of the structure's list, and are given only where an element's atoms differ by 0.05 e or more.", "A Bader charge is not an oxidation state: in a salt it's usually smaller, and in an alloy it also counts how the atoms share the space.", "Our own script averages the atoms' charges, and gives any maximum of the density on a bond between two like atoms of a non-metal or metalloid to those atoms.", "The values leave out spin–orbit coupling.", "The remaining notes are on the crystal's structure and ground state.", "A partly filled 5f shell has several states in r²SCAN, and a calculation can end in one that is up to 0.1 eV per atom above the lowest, with another gap and another ranking of the magnetic orders.", "r²SCAN puts the filled 5f levels of plutonium too high and the empty ones too low, so the real gap may be much wider than r²SCAN's.", "r²SCAN+rVV10 can choose the wrong magnetic order, or give one to a crystal that really has none."], "caution": "The crystal's structure or ground state is in some doubt; see the notes after the results.", "values": {"mean_charges_e": {"Rb": 0.79, "Cu": 0.38, "Pu": 1.77, "Se": -1.03}, "charges_of_unlike_sites_e": {"Se1": -0.97, "Se2": -1.09}, "mean_basin_volumes_Å3": {"Rb": 27.3, "Cu": 14.3, "Pu": 19.8, "Se": 32.3}}, "structure": {"cell": {"a": 14.933, "b": 4.112, "c": 8.003, "beta": 109.1}, "sites": [["Rb", "4i", 0.1357, 0, 0.5603], ["Cu", "4i", 0.3189, 0, 0.0151], ["Pu", "2a", 0, 0, 0], ["Se", "4i", 0.1988, 0, 0.1692], ["Se", "4i", 0.4783, 0, 0.2305]], "relaxed_in": "r²SCAN+rVV10", "starting_structure": "a calculated one from the Alexandria database"}, "ground_state": {"method": "r²SCAN+rVV10", "program": "our DFT code", "energy_above_hull_meV_per_atom": 0, "magnetic_order": "antiferromagnetic"}, "notes_on_the_results": {"notes": ["The remaining notes are on the crystal's structure and ground state.", "The ground state's moments on plutonium are the spins alone, without the orbital moments that spin–orbit coupling brings. The real moments on plutonium, and their order, may be quite different, or they may vanish.", "The ground state's band edges weren't searched for again with spin–orbit coupling, so its gap with that may be too wide."]}, "run_times": {"this_property": ["Our DFT code, r²SCAN+rVV10 single point with Bader charges (18 atoms, 216 k-points, spin-polarised): 7.1 min on 16 vCPUs (Intel Xeon)."]}}